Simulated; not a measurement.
{"formula": "Ag3Ni2RhO6", "space_group": "C2/m", "property": "band gap", "method": {"name": "HSE06, without phonons or spin–orbit coupling", "program": "dft", "known_error": "In our tests HSE06 and r²SCAN disagreed on which magnets are half-metals, as on Co₂MnSi and Co₂FeSi, and we have no test of one spin's gap against measurement."}, "notes": ["HSE06 exaggerates a metal's splitting of the spins, and can make a half-metal of one that really has no such gap, or no moments.", "The calculation keeps the crystal's symmetry, so it could miss a gap that needs orbitals or charges to order, or atoms to pair.", "Spin–orbit coupling, which is left out, can open a gap in a partly filled 4d or 5d shell.", "An atomic sphere holds only a third to three quarters of a 4d or 5d ion's spin.", "The remaining notes are on the crystal's structure and ground state.", "r²SCAN+U can choose the wrong magnetic order, or give one to a crystal that really has none."], "caution": "The crystal's structure or ground state is in some doubt; see the notes after the results.", "structure": {"cell": {"a": 5.251, "b": 8.903, "c": 6.191, "beta": 110.06}, "sites": [["Ag", "2a", 0, 0, 0], ["Ag", "4g", 0, 0.3316, 0], ["Ni", "4h", 0, 0.3341, 0.5], ["Rh", "2c", 0, 0, 0.5], ["O", "4i", 0.3969, 0, 0.6842], ["O", "8j", 0.0974, 0.1634, 0.3206]], "relaxed_in": "r²SCAN+U (U = 2.4 eV on Ni)", "starting_structure": "a calculated one from the Alexandria database"}, "values": {"band_gap_eV": 0.0, "gap_of_one_spin_eV": 2.42, "sizes_of_the_largest_moments_within_atomic_spheres_μB": {"Ni": 1.57, "Rh": 0.61, "Ag": 0.12}}, "ground_state": {"method": "r²SCAN+U", "program": "dft", "energy_above_hull_meV_per_atom": 91, "band_gap_eV": 0.0, "magnetic_order": "ferrimagnetic"}, "notes_on_the_results": {"notes": ["It is a half-metal in HSE06: the minority spin has a gap of 2.42 eV, with the Fermi level about 0.5 eV above the gap's lower edge.", "In r²SCAN+U it is a half-metal too.", "The remaining notes are on the crystal's structure and ground state.", "The crystal lies 91 meV per atom above another structure of this formula, one built by analogy with a form of Li₃Ni₂RhO₆, in space group C2/m too but with its atoms arranged differently.", "The crystal comes out as a metal with its U, which suits insulators: a U favours moments, and an order of charges or orbitals that would open a gap can be missed.", "The ground state leaves out spin–orbit coupling, which is strong on Rh, and can change or remove the moments, and with them the order and any gap."]}, "run_times": {"this_property": ["HSE06 single point with band energies, 2 runs (12 atoms, 108 k-points, bands at 14 k-points, spin-polarised): 2.9 to 3.4 min each on 16 vCPUs (Intel Xeon).", "PBEsol+U single point, 6 runs (12 atoms, 3×3×3 k-mesh, spin-polarised): 8 to 11 s each on 4 vCPUs (Intel Xeon), summing to 59 s.", "PBEsol+U search for the lowest filling of the orbitals (12 atoms, 3×3×3 k-mesh, spin-polarised, light settings): 19 s on 4 vCPUs (Intel Xeon).", "Together these used 1.8 vCPU-hours."]}}